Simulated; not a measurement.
{"formula": "GaAlO3", "space_group": "C2/m", "property": "random alloy", "of": {"alloy": "(Ga1-xAlx)2O3", "x": 0.5}, "method": {"name": "r²SCAN on a special quasirandom cell of 120 atoms, at 0 K and without the entropy of mixing; the gap is HSE06's without spin–orbit coupling, self-consistent on one k-point, plus what a dense mesh adds in the end members, and with degenerate band edges averaged", "program": "The DFT code, and icet 4.0 for the arrangement", "known_error": "In our tests on crystals other than halides to which it gave 4 to 6 eV, HSE06 missed 14 measured band gaps by 0.4 eV on average, nearly always too narrow, and 28 edges of absorption by as much, either way; in 15 alloys, mostly of tetrahedral semiconductors, its bowing was 0.2 eV off on average."}, "notes": ["The distances are means over each shared site's 4 or 6 nearest atoms.", "Ga is spread evenly over 2 kinds of site, though real atoms may prefer one.", "The formation energy is relative to α-Ga, fcc Al and O₂ molecules.", "Coordinates of k are in the reciprocal axes of the conventional cell."], "values": {"band_gap_eV": 5.16, "band_gap_with_spin_orbit_eV": 5.16, "gap_type": "indirect", "valence_top_at": "near k = (1, 0.1, −0.5)", "conduction_bottom_at": "Γ", "least_direct_gap_eV": 5.36, "bowing_at_this_x_eV": 0.91, "end_members_gaps_in_this_structure_eV": {"Ga2O3": 4.18, "Al2O3": 6.57}, "mixing_energy_meV_per_atom": 5.6, "interaction_parameter_eV_per_shared_site": 0.056, "formation_energy_eV_per_atom": -2.682, "density_g_per_cm3": 4.84, "volume_Å3_per_atom": 9.93, "volume_above_vegards_law_percent": 0.0, "mean_nearest_neighbour_distances_Å": {"Ga–O": 1.93, "Al–O": 1.87}}, "measured": ["Measured on AlGaO3 (alloy, R-3c): band gap 6.45 eV (film, XPS energy-loss onset)."], "structure": {"cell": {"a": 12.04, "b": 2.974, "c": 5.713, "beta": 103.93}, "sites": [[{"Ga": 0.5, "Al": 0.5}, "4i", 0.0903, 0, 0.2949], [{"Ga": 0.5, "Al": 0.5}, "4i", 0.3416, 0, 0.1845], ["O", "4i", 0.1622, 0, 0.6087], ["O", "4i", 0.1735, 0, 0.0656], ["O", "4i", 0.4958, 0, 0.757]], "relaxed_in": "r²SCAN", "starting_structure": "one between the relaxed Ga2O3 and Al2O3, both begun in the structure of Ga2O3, which is a measured one from the Crystallography Open Database"}, "ground_state": {"method": "r²SCAN", "program": "dft", "energy_above_hull_meV_per_atom": 16}, "notes_on_the_results": {"notes": ["Among measured and predicted phases the hull is of Al2O3 (R-3c) and Ga2O3 (C2/m), and lies 10 meV per atom below the end members in this structure, from which the mixing energy is taken.", "The structure is the supercell's average, in Ga2O3's symmetry, and the atoms lie up to 0.10 Å from its sites. A learned potential took the relaxation's first steps, and DFT finished it.", "Another structure of this formula, one from the Materials Project in space group Pna2_1, lies 11 meV per atom above the crystal."]}, "run_times": {"this_property": ["r²SCAN single point, 6 runs (10 atoms): from 5 s (450 k-points) to 13 s (96 k-points, spin-polarised) on 4 vCPUs, summing to 59 s.", "r²SCAN relaxation, 2 runs (10 atoms, 96 k-points): 7 s (5 steps) and 18 s (6 steps) on 4 vCPUs.", "r²SCAN relaxation (120 atoms, 2×2×2 k-mesh, 5 steps): 4.5 min on 16 vCPUs (AMD EPYC).", "r²SCAN single point with band energies, 7 runs (10 atoms): from 3 s (12 k-points, bands at 4 k-points) to 12 s (96 k-points, bands at 179 k-points) on 4 vCPUs, summing to 42 s.", "r²SCAN single point with band energies (120 atoms, 1 k-point, bands at 6 k-points): 2.1 min on 16 vCPUs (Intel Xeon).", "The learned potential PET-MAD, relaxations of the shaken end members, with the choice of their supercell (120 atoms): 35 s on 4 vCPUs (Intel Xeon).", "HSE06 single point with band energies, 4 runs (10 atoms, bands at 4 k-points): from 12 s to 42 s (both of those: 12 k-points) on 16 vCPUs, summing to 92 s.", "icet and the learned potential PET-MAD, search for a special quasirandom structure, and its relaxation to start DFT from (120 atoms): 34 s on 4 vCPUs (Intel Xeon).", "r²SCAN+SOC single point with band energies, 2 runs (10 atoms, 12 k-points, bands at 4 k-points): 10 to 29 s each on 4 vCPUs.", "HSE06 single point with unfolded bands (120 atoms, 1 k-point, bands at 4 k-points): 12 min on 16 vCPUs (AMD EPYC).", "Together these used 5.6 vCPU-hours.", "Its runs, timed or not, include those on its pure end members."]}}